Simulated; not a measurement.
{"formula": "LaRhPb", "space_group": "P-62m", "property": "relaxed structure and formation energy", "method": {"name": "r²SCAN", "program": "dft", "known_error": "On alloys and other crystals with few anions or none in our tests, it missed measured formation enthalpies by 0.05 eV per atom and volumes by 1.5% on average. Its competing phases and elements may have used any of our builds. Put on one zero, their energies agreed within 0.13 meV per atom in nine of ten, but about one magnetic run in fifty ended in another state."}, "notes": ["A learned potential took the relaxation's first steps, and DFT finished it. No distortion of lower symmetry was looked for, except any that an order of spins or orbitals brings, so the crystal may be unstable against one.", "The hull is built from a list of measured and predicted phases of these elements, in the same method. Most of those were relaxed by a learned potential and then loosely by DFT, which in a few left the potential's cell as it was.", "In our tests the cohesive energies of 22 transition metals missed by 0.4 eV per atom on average, and a compound carries its elements' errors in proportion.", "Without spin–orbit coupling, which lowers free atoms of Tl, Pb, Bi and Po, the cohesive energy is too high.", "The states at the Fermi level are averaged over about 0.1 eV.", "A label such as Rh1 counts that element's sites, in the structure's order.", "The formation energy is relative to double hcp La, fcc Rh and fcc Pb."], "structure": {"cell": {"a": 7.698, "c": 4.21}, "sites": [["La", "3f", 0.4124, 0, 0], ["Rh", "1a", 0, 0, 0], ["Rh", "2d", "1/3", "2/3", 0.5], ["Pb", "3g", 0.7479, 0, 0.5]], "relaxed_in": "r²SCAN", "before_relaxation": {"source": "a calculated one from the Open Quantum Materials Database", "space_group": "P-62m", "cell": {"a": 7.759, "c": 4.189}, "sites": [["La", "3f", 0.4119, 0, 0], ["Rh", "1a", 0, 0, 0], ["Rh", "2d", "1/3", "2/3", 0.5], ["Pb", "3g", 0.7464, 0, 0.5]]}}, "values": {"formation_energy_eV_per_atom": -0.77, "energy_above_hull_meV_per_atom": 0, "cohesive_energy_eV_per_atom": 4.83, "band_gap_eV": 0.0, "states_at_fermi_level_per_eV_per_atom": 0.95, "unenhanced_sommerfeld_coefficient_mJ_per_K2_per_mol_of_atoms": 2.25, "density_g_per_cm3": 10.35, "volume_Å3_per_atom": 24.01, "magnetic_order": "none", "formation_energy_with_spin_orbit_eV_per_atom": -0.778, "band_gap_with_spin_orbit_eV": 0.0, "states_at_fermi_level_with_spin_orbit_per_eV_per_atom": 0.84, "dimensions_of_bonding": 3, "is_polar": false, "nearest_neighbours_Å": {"Rh–Pb": 2.86, "La–Rh": 3.13}, "neighbours": {"La": "5 Rh (4 at 3.13 and 1 at 3.17 Å), 6 Pb (2 at 3.33 and 4 at 3.48 Å) and 4 La at 4.02 Å", "Rh1": "6 Pb at 2.86 Å and 3 La at 3.17 Å", "Rh2": "3 Pb at 2.93 Å and 6 La at 3.13 Å", "Pb": "4 Rh (2 at 2.86 and 2 at 2.93 Å), 6 La (2 at 3.33 and 4 at 3.48 Å) and 2 Pb at 3.36 Å"}, "lowest_mixture_of_other_formulas": [{"formula": "La3Rh2Pb3", "space_group": "C2/m", "share_of_atoms": 0.667, "formation_energy_eV_per_atom": -0.771, "structure_is_from": "Alexandria"}, {"formula": "LaRh2Pb", "space_group": "Pmma", "share_of_atoms": 0.333, "formation_energy_eV_per_atom": -0.645, "structure_is_from": "Alexandria"}], "energy_above_that_mixture_meV_per_atom": -41}, "notes_on_the_results": {"notes": ["The values with spin–orbit coupling rest on a further run, with no atom moved. All the others leave it out. The coupling's change in the states at the Fermi level is only rough, above all near a band's edge, since its tetrahedra aren't corrected for the bands' curvature.", "Learned potentials relaxed some other structures of this formula and put them higher, and DFT didn't calculate them. The nearest is in space group F-43m, and is estimated to lie about 110 meV per atom higher.", "The relaxed crystal is itself among the listed phases, one built by analogy with a form of CeRhPb.", "No lower state came from starting with parallel or opposed spins."]}, "run_times": {"relaxation_and_ground_state": ["The learned potential PET-MAD, first guess at the structure, which DFT may not use (9 atoms): 12 s on 4 vCPUs (AMD EPYC).", "r²SCAN single point, 14 runs (9 atoms): from 15 s (225 k-points, light settings) to 42 s (225 k-points, spin-polarised, light settings) on 4 vCPUs (Intel Xeon), summing to 6.8 min.", "r²SCAN single point, 5 runs (18 atoms, spin-polarised, light settings): from 8 s (5×5×5 k-mesh) to 61 s (162 k-points) on 16 vCPUs, summing to 2.1 min.", "r²SCAN relaxation (9 atoms, 225 k-points, 6 steps): 55 s on 4 vCPUs (Intel Xeon).", "r²SCAN single point with band energies (9 atoms, 250 k-points, bands at 120 k-points): 63 s on 16 vCPUs (Intel Xeon).", "r²SCAN single point with density of states (9 atoms, 112 k-points, 896-point k-mesh for the density of states): 31 s on 4 vCPUs (Intel Xeon).", "r²SCAN+SOC single point with density of states (9 atoms, 112 k-points, 896-point k-mesh for the density of states): 43 s on 16 vCPUs (Intel Xeon).", "Together these used 96 vCPU-minutes."]}}